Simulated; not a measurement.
{"formula": "Rb2MnS3", "space_group": "Cmce", "property": "Bader charges", "method": {"name": "r²SCAN+rVV10, with Bader's analysis of the density", "program": "our DFT code", "known_error": "In our tests on over 100 crystals, our DFT code's and VASP's mean charges of an element differed by 0.01 e in the median, and by about 0.3 e at most, in perchlorates, where our DFT code's match a calculation with all the electrons."}, "notes": ["A Bader charge is not an oxidation state: in a salt it's usually smaller, and in an alloy it also counts how the atoms share the space.", "Our own script averages the atoms' charges, and gives any maximum of the density on a bond between two like atoms of a non-metal or metalloid to those atoms.", "The remaining notes are on the crystal's structure and ground state.", "r²SCAN+rVV10 can choose the wrong magnetic order, or give one to a crystal that really has none."], "caution": "The crystal's structure or ground state is in some doubt; see the notes after the results.", "structure": {"cell": {"a": 6.869, "b": 13.058, "c": 15.683}, "sites": [["Rb", "8f", 0, 0.0695, 0.1531], ["Rb", "8f", 0, 0.1401, 0.5718], ["Mn", "8f", 0, 0.2571, 0.3341], ["S", "8e", 0.25, 0.2966, 0.25], ["S", "8f", 0, 0.0981, 0.3625], ["S", "8f", 0, 0.1535, 0.9473]], "relaxed_in": "r²SCAN+rVV10", "starting_structure": "a calculated one from the Alexandria database"}, "values": {"mean_charges_e": {"Rb": 0.82, "Mn": 1.21, "S": -0.95}, "mean_basin_volumes_Å3": {"Rb": 28.4, "Mn": 11.3, "S": 35.9}}, "ground_state": {"method": "r²SCAN+rVV10", "program": "our DFT code", "energy_above_hull_meV_per_atom": 78, "magnetic_order": "ferromagnetic"}, "notes_on_the_results": {"notes": ["The remaining notes are on the crystal's structure and ground state.", "Calculated moments can open a gap as narrow as this crystal's in one that is really a metal, as r²SCAN's do in TaSe₂, though a real gap may also be wider."]}, "run_times": {"this_property": ["Our DFT code, r²SCAN+rVV10 single point with Bader charges (24 atoms, 81 k-points, spin-polarised): 46 s on 16 vCPUs (AMD EPYC)."]}}